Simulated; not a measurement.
{"formula": "SiO2", "space_group": "P4_12_12", "property": "quasiparticle band gap", "method": {"name": "G₀W₀ from r²SCAN, without phonons or spin–orbit coupling", "program": "dft", "known_error": "In our tests on 11 crystals to which it gave over 7 eV, G₀W₀ from r²SCAN missed the measured band gap by 0.45 eV on average and by up to 0.9, and was too wide in all five oxides and too narrow in three of four fluorides."}, "notes": ["Those differ slightly, which adds to the error of any difference between the runs, and can by itself fail a check.", "Excitons absorb light below this gap: by some tens of meV in a covalent semiconductor, by up to several tenths of an eV in an oxide, and by 1 to 4 eV where molecular ions or separate groups, such as NO₂⁻ or VO₄³⁻, hold them.", "The DFT code gives the quasiparticle levels, and our own scripts extrapolate them in plane waves and k-points and interpolate them onto a denser mesh of k-points.", "The remaining notes are on the crystal's structure and ground state.", "A real form can lie above another if it is made at high pressure or temperature. DFT can also misrank two forms, as r²SCAN puts rutile above anatase, and hcp Co above bcc."], "caution": "The crystal's structure or ground state is in some doubt; see the notes after the results.", "values": {"band_gap_eV": 9.59, "gap_type": "direct", "valence_top_at": "Γ", "conduction_bottom_at": "Γ", "least_direct_gap_eV": 9.59, "numerical_error_eV": 0.11, "quasiparticle_weight_at_valence_top": 0.82, "quasiparticle_weight_at_conduction_bottom": 0.89, "gap_between_the_same_states_in_r²SCAN_eV": 6.34, "gap_between_the_same_states_with_bare_exchange_eV": 15.8}, "measured": ["Measured on SiO2 (quartz, P3121): band gap 9.0 eV (approximate).", "Measured on SiO2 (hexagonal, P3121): band gap 8.9 eV (direct).", "Measured on SiO2 (amorphous, fused silica): band gap 9.0 eV (298 K).", "Measured on SiO2 (P42/mnm): optical gap 8.75 eV (single crystal, 290 K, optical absorption threshold)."], "structure": {"cell": {"a": 4.984, "c": 6.926}, "sites": [["Si", "4a", 0.1982, 0.1982, 0], ["O", "8b", 0.1081, 0.7616, 0.4309]], "relaxed_in": "r²SCAN", "starting_structure": "a measured one from the Crystallography Open Database"}, "ground_state": {"method": "r²SCAN", "program": "dft", "energy_above_hull_meV_per_atom": 7, "band_gap_eV": 6.34, "magnetic_order": "none"}, "notes_on_the_results": {"notes": ["On 32 k-points, with the screening and the empty bands cut off at 100 eV, G₀W₀'s gap is an unconverged 8.86 eV. Extrapolating the mesh, from 16 and 32 points, changes that by −0.01 eV. Extrapolating the basis, by runs with harder PAW files and cutoffs of up to 260 eV on a coarser mesh, and by a remainder that is fitted to higher cutoffs in small cells, changes it by +0.74 eV. The numerical error is about ±0.11 eV, mostly from the basis.", "The remaining notes are on the crystal's structure and ground state.", "The crystal lies 7 meV per atom above another structure of this formula, a measured one (COD 9005017) in space group P3_221."]}, "run_times": {"this_property": ["G₀W₀@r²SCAN quasiparticle energies with their ground state, 3 runs (12 atoms, 423 bands, 100 eV screening cutoff): from 8 s (4 k-points) to 34 s (32 k-points) on 4 vCPUs (AMD EPYC), summing to 66 s.", "G₀W₀@r²SCAN quasiparticle energies with their ground state, 3 runs (12 atoms, 4 k-points): from 39 s (452 bands, 105 eV screening cutoff) to 14 min (1,670 bands, 260 eV screening cutoff) on 4 vCPUs (AMD EPYC), summing to 16 min.", "r²SCAN single point with band energies (12 atoms, 64 k-points, bands at 5 k-points): 4 s on 4 vCPUs (AMD EPYC).", "Together these used 70 vCPU-minutes."]}}